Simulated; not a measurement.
{"formula": "Y4GePSe2", "space_group": "P2/m", "property": "plasma frequency and Fermi velocity", "method": {"name": "r²SCAN", "program": "The DFT code and BoltzTraP2 26.3.1", "known_error": "In our tests on 28 metals, its plasma frequencies missed the measured ones by 13% in the median and were mostly too high, most of all in the magnets Fe and FeSn, at 1.7 and 2.6 times the measured."}, "notes": ["BoltzTraP2 interpolated the bands from 2194 irreducible k-points. The sums over the Fermi surface are at 300 K, without spin–orbit coupling. The plasma frequency is Drude's, unscreened. All electrons are taken to have one mean free path λ, which isn't calculated. Correlations that make electrons heavier are left out."], "values": {"plasma_frequency_eV": 3.74, "rms_fermi_velocity_1e5_m_per_s": 7.56, "resistivity_times_mean_free_path_1e-16_ohm_m2": 26.7, "lowest_plasma_frequency_eV": 3.57, "highest_plasma_frequency_eV": 3.82, "resistivity_times_mean_free_path_along_best_axis_1e-16_ohm_m2": 25.4, "resistivity_times_mean_free_path_along_worst_axis_1e-16_ohm_m2": 28.7}, "structure": {"cell": {"a": 7.068, "b": 4.082, "c": 7.126, "beta": 109.32}, "sites": [["Y", "2m", 0.257, 0, 0.7687], ["Y", "2n", 0.2456, 0.5, 0.2342], ["Ge", "1a", 0, 0, 0], ["P", "1e", 0.5, 0.5, 0], ["Se", "1f", 0, 0.5, 0.5], ["Se", "1g", 0.5, 0, 0.5]], "relaxed_in": "r²SCAN", "starting_structure": "a calculated one from the Alexandria database"}, "ground_state": {"method": "r²SCAN", "program": "dft", "energy_above_hull_meV_per_atom": 0, "magnetic_order": "none"}, "notes_on_the_results": {"notes": ["The plasma frequency is 3.57 eV at 2° from the normal to the ab plane and 3.82 across that direction, with a root mean square of 3.74. On their own k-mesh, these sums have 0.23 states per eV and atom at the Fermi level.", "The resistivity times λ is 25.4 × 10⁻¹⁶ Ω m² along b, 26.2 at 8° from the normal to the bc plane and 28.7 at 8° from c, with a harmonic mean of 26.7."]}, "run_times": {"this_property": ["r²SCAN single point with band energies, 6 runs (8 atoms, 240 k-points): from 9 s (bands at 113 k-points) to 45 s (bands at 2,194 k-points) on 16 vCPUs (AMD EPYC), summing to 2.0 min.", "BoltzTraP2, band interpolation and Boltzmann transport, 4 runs (8 atoms, 2 bands): from 3 s (113 irreducible k-points) to 27 s (2,194 irreducible k-points) on 4 vCPUs (AMD EPYC), summing to 37 s.", "r²SCAN single point with band energies (8 atoms, 240 k-points, bands at 320 k-points): 13 s on 16 vCPUs (AMD EPYC).", "Together these used 38 vCPU-minutes."]}}